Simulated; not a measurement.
{"material": "amorphous SiO₂/largely crystalline HfO₂ with an oxide layer of 50% Lu and 50% Yb", "family": "dipole layers between amorphous silica and largely crystalline hafnia", "design": {"dopant": "Lu", "codopant": "Yb", "share": 50}, "added_cations_1e14_per_cm2": {"Lu": 3.63, "Yb": 3.63}, "method": "Learned potentials made this structure. NEP89 quenched the two films, and PET-MAD relaxed them, and then, with every mass set to 25 u, melted the middle of the stack at 5000 K, held it at 3200 K for 4.5 ps, cooled it to 1400 K in 9 ps and then to 100 K, and relaxed it. r²SCAN in VASP at 420 eV (PAW, Γ point, dipole correction) then relaxed it for up to 12 steps, towards 0.12 eV/Å. Atoms tagged 0 stayed where the potentials put them, and those tagged 2 moved as one body. A threshold shift is the vacuum step of a blank, which is the same stack with a layer of HfO₂, less this stack's. The learned potential is poor for open 4f shells, so it melted Lu in place of Yb, and only the DFT relaxation tells the two apart. There Yb is trivalent, with its 4f electrons held in the core, so their levels are left out of the gap. Our DFT code has no PAW file of Eu, Gd or Yb with 4f in the core, so VASP calculated these cells. The undoped ones are our DFT code's.", "check_against_measurements": "This method missed its check: for six elements, differences between mean shifts were 0.32 V off, where 0.25 was allowed and predicting no change gives 0.44. That supports a large change's direction, and not its size. The other quantities are unchecked. No measured shift was compared for Lu. No measured shift was compared for Yb.", "limits": "There is no silicon channel, gate metal or fixed charge, and the layer was put at the interface by hand. The potentials have no explicit long-range electrostatics. PET-MAD's energies favour large dipoles more than r²SCAN's do, so it probably exaggerates differences between layers. The slab's free faces can set its gap. The melt's height is fixed by an assumed volume for each oxide, which the added thickness mostly repeats.", "note": "This is one small glass. Its step scatters from glass to glass by 0.6 to 1.2 V, depending on the layer, so only the mean of many is a prediction. A state's shares are of its weight inside VASP's PAW spheres, and another division would give other shares.", "zero_of_the_shifts": "The blank only adds HfO₂ to HfO₂, which should shift nothing, yet its vacuum step lies 0.26 ± 0.05 V from that of the stack with no layer, for an unknown cause. So the zero of these shifts is unsure by about that much, and those from the blank were mostly more negative than the measured ones.", "threshold_shift_of_all_cells_V": {"mean": -0.288, "standard_error": 0.083, "cells": 128, "mean_from_the_stack_with_no_layer": -0.023}, "r2SCAN": {"vacuum_step_hafnia_less_silica_eV": -0.881, "slab_gap_eV": 4.161, "highest_filled_state_shares": {"O": 0.91, "Si": 0.0, "Hf": 0.06, "Yb": 0.02, "Lu": 0.01}, "lowest_empty_state_shares": {"O": 0.15, "Si": 0.0, "Hf": 0.84, "Yb": 0.0, "Lu": 0.0}, "threshold_shift_V": -0.003, "largest_force_left_eV_per_angstrom": 0.182, "dopants": {"Lu": {"effective_coordination_number": 5.24, "oxygen_bond_angstrom": 2.197, "share_of_its_oxygens_on_Si": 0.29, "share_of_its_oxygens_on_Hf": 0.76}, "Yb": {"effective_coordination_number": 5.23, "oxygen_bond_angstrom": 2.184, "share_of_its_oxygens_on_Si": 0.48, "share_of_its_oxygens_on_Hf": 0.65}}, "Si_O_Si_bridges": 40, "oxygens_on_one_Si": 15, "O_O_bonds": 0}, "structure_from_the_learned_potentials": {"cell_angstrom": [10.5, 10.5, 29.0], "elements": "O Si O O O O Si O O O Si O O Si O O Si Si Si O O Si O O O Si Si O Si O O O Si O O Si Si O O Si O Si O Si O O O O Si Si O O Si O O Si O O Si O O O O O O O Si O O O Si O O O Hf O O O O O Hf O O Hf O O Hf O O O Hf O O O Hf O O O Hf O Hf O O O O O O O O O O O Hf O O Hf Hf Hf O O Hf O O Hf Hf Hf Hf Hf Hf Hf O O O Hf Hf Hf O O O O O O Hf O O O Yb O O Yb O Yb O O O Yb O Lu O Lu O Lu O Lu", "tags": "01001000101100110111010010110011010010011000100000010010000101110110111111221222111211221221211221211122211212222211212222212122211111112111121211111111111111111111", "positions_angstrom": [[7.891, 5.193, 6.393], [8.466, 10.057, 10.373], [6.822, 0.282, 8.123], [1.609, 0.13, 8.073], [0.125, 1.929, 9.889], [0.536, 1.276, 5.952], [8.693, 3.921, 7.057], [8.406, 7.182, 8.094], [6.497, 4.649, 13.8], [0.491, 7.145, 7.986], [4.221, 6.202, 11.798], [8.172, 1.299, 9.778], [2.058, 3.404, 5.443], [9.74, 7.282, 9.033], [9.806, 6.289, 10.274], [7.078, 9.221, 10.106], [4.563, 2.6, 8.331], [6.473, 6.284, 13.79], [4.453, 3.081, 11.367], [4.406, 6.765, 10.271], [5.439, 8.671, 7.826], [9.432, 7.615, 14.194], [3.94, 5.146, 5.304], [1.858, 6.798, 5.713], [2.067, 5.88, 9.816], [4.308, 0.776, 6.003], [6.947, 3.282, 13.033], [2.879, 6.619, 12.644], [6.03, 9.64, 8.976], [7.02, 7.79, 5.92], [3.19, 9.756, 11.807], [3.657, 1.96, 12.219], [7.302, 1.797, 8.389], [9.573, 8.981, 9.705], [4.41, 7.724, 5.558], [0.564, 7.515, 6.39], [4.789, 6.118, 16.331], [9.622, 7.086, 5.762], [4.414, 2.258, 5.254], [2.573, 0.777, 12.002], [7.958, 6.976, 13.845], [1.221, 1.483, 8.875], [6.127, 2.892, 8.429], [3.434, 6.524, 6.04], [8.459, 3.479, 12.467], [3.928, 3.719, 7.377], [5.436, 10.142, 5.645], [4.317, 1.161, 7.594], [8.194, 6.815, 6.514], [3.628, 3.622, 5.788], [8.135, 2.38, 7.105], [0.091, 7.16, 13.17], [0.884, 2.815, 6.372], [3.536, 6.479, 7.65], [0.83, 4.567, 15.146], [1.424, 10.497, 6.451], [8.848, 4.271, 8.618], [2.868, 0.084, 5.715], [5.616, 8.594, 6.209], [5.625, 6.676, 12.474], [0.703, 9.109, 6.132], [4.053, 4.573, 11.769], [1.473, 0.868, 13.098], [4.73, 10.2, 9.764], [10.112, 3.799, 6.284], [4.025, 2.765, 9.833], [3.152, 6.847, 9.196], [1.507, 2.741, 7.888], [2.293, 0.724, 10.23], [5.844, 5.106, 17.078], [3.248, 9.755, 10.169], [2.721, 8.465, 9.384], [8.355, 4.632, 18.052], [3.373, 5.473, 15.876], [10.125, 0.646, 22.216], [8.378, 10.03, 21.93], [8.463, 6.983, 17.382], [6.626, 9.708, 23.741], [8.376, 7.306, 21.738], [8.373, 2.057, 21.73], [8.205, 0.323, 13.924], [5.24, 2.171, 17.014], [2.612, 5.698, 20.053], [4.875, 8.561, 23.319], [9.799, 0.41, 20.045], [1.033, 1.948, 16.616], [1.374, 8.562, 23.322], [1.374, 4.784, 21.932], [8.687, 9.929, 17.873], [4.874, 10.031, 21.927], [8.374, 3.308, 23.316], [6.705, 10.181, 15.068], [8.375, 4.782, 21.93], [1.217, 7.334, 17.627], [8.33, 9.496, 19.777], [3.126, 2.015, 23.686], [3.129, 7.267, 23.694], [10.117, 6.99, 15.581], [6.625, 5.895, 22.221], [2.978, 8.453, 19.44], [5.239, 0.378, 16.218], [8.652, 1.91, 17.143], [4.872, 4.783, 21.931], [6.622, 7.267, 23.689], [6.624, 2.016, 23.684], [2.893, 3.171, 18.829], [3.61, 0.493, 20.102], [4.871, 7.308, 21.734], [8.756, 4.222, 15.39], [4.872, 2.057, 21.73], [10.121, 2.014, 23.689], [1.374, 10.032, 21.929], [3.124, 0.646, 22.215], [1.371, 7.31, 21.74], [0.77, 10.017, 17.265], [10.131, 1.194, 18.076], [8.376, 8.56, 23.32], [9.789, 5.281, 16.729], [3.123, 9.708, 23.742], [1.371, 2.059, 21.732], [4.873, 3.308, 23.316], [10.126, 9.707, 23.745], [10.122, 7.265, 23.698], [10.035, 3.454, 13.968], [10.124, 5.898, 22.224], [9.977, 8.444, 17.307], [1.373, 3.31, 23.318], [6.626, 0.645, 22.214], [3.123, 5.898, 22.223], [4.81, 9.326, 19.832], [1.992, 8.56, 15.271], [3.383, 0.187, 15.724], [6.612, 8.214, 19.377], [8.283, 3.809, 19.901], [6.804, 6.472, 18.38], [1.317, 4.045, 19.8], [6.624, 4.456, 23.744], [6.925, 5.505, 20.088], [6.551, 0.168, 20.148], [6.769, 2.87, 19.201], [10.37, 5.604, 20.148], [10.124, 4.455, 23.746], [1.351, 7.23, 19.636], [3.123, 4.456, 23.746], [4.713, 7.3, 17.429], [9.99, 8.237, 19.361], [0.962, 6.009, 11.546], [0.853, 4.634, 17.853], [6.975, 2.073, 14.093], [9.449, 3.537, 10.474], [9.762, 1.524, 14.362], [2.881, 8.861, 17.214], [4.82, 9.96, 17.913], [5.585, 6.748, 15.049], [8.52, 10.363, 11.971], [7.136, 3.242, 16.831], [9.395, 9.201, 14.607], [2.291, 3.609, 16.746], [0.36, 4.099, 12.183], [1.282, 0.223, 15.136], [10.116, 2.913, 19.449], [1.851, 6.646, 14.617], [6.033, 2.952, 11.715], [4.74, 2.118, 19.331]]}, "structure_after_r2SCAN": {"cell_angstrom": [10.5, 10.5, 29.0], "elements": "O Si O O O O Si O O O Si O O Si O O Si Si Si O O Si O O O Si Si O Si O O O Si O O Si Si O O Si O Si O Si O O O O Si Si O O Si O O Si O O Si O O O O O O O Si O O O Si O O O Hf O O O O O Hf O O Hf O O Hf O O O Hf O O O Hf O O O Hf O Hf O O O O O O O O O O O Hf O O Hf Hf Hf O O Hf O O Hf Hf Hf Hf Hf Hf Hf O O O Hf Hf Hf O O O O O O Hf O O O Yb O O Yb O Yb O O O Yb O Lu O Lu O Lu O Lu", "tags": "01001000101100110111010010110011010010011000100000010010000101110110111111221222111211221221211221211122211212222211212222212122211111112111121211111111111111111111", "positions_angstrom": [[7.891, 5.193, 6.393], [8.502, 10.038, 10.295], [6.822, 0.282, 8.123], [1.609, 0.13, 8.073], [0.062, 1.806, 9.848], [0.536, 1.276, 5.952], [8.693, 3.921, 7.057], [8.406, 7.182, 8.094], [6.746, 4.607, 13.643], [0.491, 7.145, 7.986], [4.352, 6.177, 11.666], [8.16, 1.297, 9.767], [2.058, 3.404, 5.443], [9.74, 7.282, 9.033], [9.832, 6.296, 10.266], [7.104, 9.209, 10.073], [4.563, 2.6, 8.331], [6.676, 6.244, 13.528], [4.608, 3.062, 11.343], [4.475, 6.763, 10.151], [5.439, 8.671, 7.826], [9.606, 7.552, 13.863], [3.94, 5.146, 5.304], [1.858, 6.798, 5.713], [2.125, 5.828, 9.736], [4.308, 0.776, 6.003], [7.101, 3.141, 13.024], [3.014, 6.604, 12.488], [6.03, 9.64, 8.976], [7.02, 7.79, 5.92], [3.001, 9.899, 11.824], [3.809, 1.963, 12.218], [7.302, 1.797, 8.389], [9.6, 8.982, 9.622], [4.41, 7.724, 5.558], [0.564, 7.515, 6.39], [4.977, 6.127, 16.014], [9.622, 7.086, 5.762], [4.414, 2.258, 5.254], [2.56, 0.992, 11.895], [8.167, 6.893, 13.486], [1.221, 1.483, 8.875], [6.127, 2.892, 8.429], [3.434, 6.524, 6.04], [8.612, 3.052, 12.469], [3.928, 3.719, 7.377], [5.436, 10.142, 5.645], [4.317, 1.161, 7.594], [8.194, 6.815, 6.514], [3.628, 3.622, 5.788], [8.135, 2.38, 7.105], [0.299, 7.316, 12.832], [0.884, 2.815, 6.372], [3.536, 6.479, 7.65], [1.147, 4.504, 14.68], [1.424, 10.497, 6.451], [8.848, 4.271, 8.618], [2.868, 0.084, 5.715], [5.616, 8.594, 6.209], [5.819, 6.599, 12.22], [0.703, 9.109, 6.132], [4.216, 4.553, 11.713], [1.386, 1.388, 12.877], [4.736, 10.158, 9.826], [10.112, 3.799, 6.284], [4.083, 2.758, 9.844], [3.17, 6.86, 9.171], [1.507, 2.741, 7.888], [2.358, 0.859, 10.152], [6.033, 5.064, 16.662], [3.222, 9.784, 10.193], [2.707, 8.472, 9.437], [8.501, 4.616, 17.572], [3.557, 5.521, 15.544], [10.305, 0.643, 21.636], [8.558, 10.027, 21.349], [8.685, 6.96, 16.92], [6.806, 9.705, 23.161], [8.556, 7.303, 21.157], [8.553, 2.053, 21.15], [8.26, 0.155, 13.802], [5.289, 2.236, 16.59], [2.812, 5.687, 19.507], [5.055, 8.557, 22.738], [9.985, 0.403, 19.513], [1.097, 2.049, 16.051], [1.554, 8.559, 22.742], [1.554, 4.78, 21.352], [8.878, 9.889, 17.354], [5.054, 10.028, 21.346], [8.554, 3.304, 22.736], [6.657, 9.973, 14.676], [8.555, 4.778, 21.349], [1.452, 7.377, 17.082], [8.51, 9.462, 19.242], [3.306, 2.012, 23.105], [3.309, 7.263, 23.114], [10.336, 6.842, 15.166], [6.805, 5.892, 21.64], [3.147, 8.472, 18.932], [5.286, 0.495, 15.673], [8.676, 1.868, 16.867], [5.052, 4.78, 21.35], [6.802, 7.264, 23.109], [6.804, 2.012, 23.103], [3.031, 3.123, 18.335], [3.789, 0.474, 19.543], [5.051, 7.304, 21.154], [9.079, 4.035, 15.023], [5.052, 2.053, 21.149], [10.301, 2.011, 23.108], [1.554, 10.028, 21.349], [3.304, 0.643, 21.634], [1.551, 7.306, 21.159], [0.943, 10.076, 16.843], [10.256, 1.212, 17.626], [8.556, 8.556, 22.74], [9.971, 5.196, 16.336], [3.303, 9.705, 23.162], [1.551, 2.056, 21.152], [5.053, 3.304, 22.735], [10.306, 9.703, 23.165], [10.302, 7.261, 23.118], [10.416, 3.137, 13.765], [10.304, 5.894, 21.643], [10.155, 8.421, 16.794], [1.553, 3.306, 22.738], [6.806, 0.641, 21.634], [3.303, 5.894, 21.642], [5.017, 9.309, 19.26], [2.078, 8.666, 14.864], [3.421, 0.358, 15.228], [6.837, 8.22, 18.885], [8.422, 3.777, 19.38], [7.0, 6.478, 17.902], [1.5, 4.027, 19.286], [6.804, 4.452, 23.163], [7.093, 5.502, 19.576], [6.727, 0.158, 19.584], [6.866, 2.906, 18.745], [10.564, 5.612, 19.589], [10.304, 4.452, 23.165], [1.556, 7.214, 19.085], [3.303, 4.452, 23.165], [4.977, 7.26, 17.158], [10.2, 8.24, 18.839], [1.029, 5.898, 11.436], [1.112, 4.646, 17.357], [6.928, 2.022, 14.194], [9.399, 3.397, 10.446], [9.797, 1.258, 14.293], [2.964, 9.036, 16.798], [4.946, 9.992, 17.335], [5.797, 6.778, 14.756], [8.616, 10.303, 11.884], [7.242, 3.22, 16.348], [9.457, 9.072, 14.47], [2.526, 3.572, 16.26], [0.375, 3.973, 11.942], [1.31, 0.224, 14.772], [10.298, 2.926, 18.926], [2.009, 6.686, 14.419], [6.178, 2.864, 11.689], [4.888, 2.112, 18.812]]}, "run_times": ["melt and quench of 2 cells with the learned potential PET-MAD, 64 runs (164 atoms): 2,031 to 5,452 s each on 4 vCPUs (AMD EPYC, Intel Xeon).", "r²SCAN relaxation in VASP, 128 runs (164 atoms): 2,058 to 8,592 s each on 16 vCPUs (AMD EPYC, Intel Xeon).", "HSE06 single point in VASP, 4 runs (164 atoms): 1,301 to 2,022 s each on 16 vCPUs (AMD EPYC, Intel Xeon)."]}